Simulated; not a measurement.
{"formula": "SrCa2O3", "space_group": "P-3m1", "property": "Seebeck coefficient against doping and temperature", "of": {"carriers": "electrons"}, "method": {"name": "Boltzmann equation at a constant relaxation time, on HSE06's bands with spin–orbit coupling, as our own script fitted them to its levels and r²SCAN's", "program": "The DFT code and BoltzTraP2 26.3.1", "known_error": "In our only tests with gaps over 1 eV in r²SCAN, on three oxides and TiCoSb, whose gaps reach 2.2 eV, it fell short of all 14 measured coefficients, typically by a third. Our checks add no k-points between the lines that a note describes, so a value can occasionally be off by several times what they show, above all where many bands cross near an edge, as in a supercell."}, "notes": ["Each mass is that of one parabolic band with as many electrons and the same conductivity or Seebeck coefficient.", "The values without an axis are for grains of all orientations side by side.", "While one sign of carrier conducts, the coefficient depends on how the relaxation time changes with energy, and not on its length. The second set of values has scattering in proportion to the density of states, which in doped crystals missed measurements by more, nearly always falling short, and sometimes had the wrong sign.", "The highest power factor is sought among the dopings of 10¹⁷ to 10²¹ per cm³ that give the coefficient the carriers' own sign, and leave the Fermi level within 0.5 eV of the gap.", "Doping only moves the Fermi level in the static crystal's bands, which is crude at 10²¹ per cm³. Phonon drag and polarons are left out, and whether the crystal can be so doped or so heated isn't calculated.", "The remaining notes are on the crystal's structure and ground state.", "The gap in r²SCAN is typically 20 to 30% too narrow, by our tests."], "values": {"net_doping_per_cm3": [1e+18, 1e+19, 1e+20, 1e+21], "seebeck_coefficient_microvolt_per_K": {"300 K": [-523, -327, -146, -37], "600 K": [-613, -415, -223, -72], "900 K": [-665, -467, -272, -104]}, "seebeck_coefficient_with_scattering_by_density_of_states_microvolt_per_K": {"300 K": [-479, -284, -112, -21], "600 K": [-568, -370, -182, -44], "900 K": [-618, -420, -227, -67]}, "seebeck_coefficient_by_axis_microvolt_per_K": {"a": {"300 K": [-524, -327, -147, -37], "600 K": [-614, -416, -224, -73], "900 K": [-666, -468, -273, -106]}, "c": {"300 K": [-522, -326, -145, -37], "600 K": [-611, -414, -222, -71], "900 K": [-662, -464, -269, -99]}}, "conductivity_over_relaxation_time_1e18_per_ohm_m_s": {"300 K": [0.052, 0.52, 5.1, 49], "600 K": [0.051, 0.51, 5.1, 48], "900 K": [0.05, 0.5, 5.0, 47]}, "conductivity_over_relaxation_time_by_axis_1e18_per_ohm_m_s": {"a": {"300 K": [0.053, 0.53, 5.3, 51], "600 K": [0.053, 0.53, 5.2, 50], "900 K": [0.052, 0.52, 5.2, 49]}, "c": {"300 K": [0.049, 0.49, 4.8, 45], "600 K": [0.048, 0.47, 4.7, 44], "900 K": [0.046, 0.46, 4.6, 43]}}, "fermi_level_above_the_conduction_band_bottom_eV": {"300 K": [-0.09, -0.03, 0.05, 0.28], "600 K": [-0.24, -0.12, 0.02, 0.27], "900 K": [-0.41, -0.23, -0.04, 0.26]}, "conductivity_mass_in_electron_masses": {"300 K": [0.55, 0.55, 0.55, 0.58], "600 K": [0.55, 0.55, 0.56, 0.59], "900 K": [0.56, 0.56, 0.57, 0.6]}, "seebeck_mass_in_electron_masses": {"300 K": [1.3, 1.3, 1.3, 1.2], "600 K": [1.3, 1.3, 1.3, 1.2], "900 K": [1.3, 1.3, 1.3, 1.3]}, "highest_power_factor_over_relaxation_time_1e10_W_per_m_K2_s": {"300 K": 11, "600 K": 30, "900 K": 53}, "doping_at_that_power_factor_per_cm3": {"300 K": 1e+20, "600 K": 3e+20, "900 K": 6e+20}, "seebeck_coefficient_at_that_power_factor_microvolt_per_K": {"300 K": -128, "600 K": -135, "900 K": -140}, "gap_of_these_bands_eV": 4.99}, "structure": {"cell": {"a": 3.474, "c": 8.536}, "sites": [["Sr", "1a", 0, 0, 0], ["Ca", "2d", "1/3", "2/3", 0.3401], ["O", "1b", 0, 0, 0.5], ["O", "2d", "1/3", "2/3", 0.8198]], "relaxed_in": "r²SCAN", "starting_structure": "a calculated one from the Open Quantum Materials Database"}, "ground_state": {"method": "r²SCAN", "program": "dft", "energy_above_hull_meV_per_atom": 25, "magnetic_order": "none"}, "notes_on_the_results": {"notes": ["The bands are r²SCAN's, corrected by a fit to HSE06's own levels at 61 k-points. Near the edges the fit misses a point that is left out of it by about 2 meV, on average.", "The bands have a gap of 4.99 eV, against a gap of 3.94 eV in r²SCAN with spin–orbit coupling.", "Within 0.3 eV of their bottom, the conduction bands have minima at M (3 valleys). Valleys with a barrier of under 15 meV between them count as one. Where two bands cross, the interpolation can make the crossing look like a valley.", "The sums count the calculated bands' states within 1.2 eV of the band edges, with BoltzTraP2's limit on the Fermi function's argument (fd._FD_XMAX) set to 60. For the second set, our script finds the mean squared velocity at each energy in bins of 0.005 meV, on up to eight randomly shifted k-meshes.", "BoltzTraP2 interpolated the bands from 463 k-points that symmetry leaves distinct, and misses further points near the edges by about 2 meV. The crystal's lattice planes lie up to 8.5 Å apart, so each k-point near a band edge was put on a line of 20 across the zone, at right angles to those planes. As a check, the sums were repeated with lines of half as many, and with a Fourier series that is smoother from one line to the next, each time with other random shifts. That changes the given tables of Seebeck coefficients and conductivities by 1% or less, with a coefficient's size taken as at least 86 μV/K and at most 500."]}, "run_times": {"this_property": ["r²SCAN+SOC single point with band energies, 4 runs (6 atoms, 144 k-points): from 8 s (bands at 60 k-points) to 15 s (bands at 173 k-points) on 16 vCPUs, summing to 49 s.", "r²SCAN+SOC single point with band energies, 2 runs (6 atoms, 144 k-points): 10 s (bands at 6 k-points) and 12 s (bands at 13 k-points) on 4 vCPUs (AMD EPYC).", "Gaussian-process model of a hybrid's correction to the bands, 3 runs: 1 to 2 s each on 4 vCPUs (Intel Xeon), summing to 4 s.", "HSE06+SOC single point with band energies, 2 runs (6 atoms, 81 k-points, light settings): 39 s (bands at 20 k-points) and 42 s (bands at 28 k-points) on 16 vCPUs (AMD EPYC).", "BoltzTraP2, band interpolation and Boltzmann transport, 3 runs (6 atoms, 8 bands): from 16 s to 29 s (both of those: 463 irreducible k-points) on 4 vCPUs (AMD EPYC), summing to 62 s.", "BoltzTraP2, band interpolation and search for valleys (6 atoms, 8 bands, 124 irreducible k-points): 4 s on 4 vCPUs (AMD EPYC).", "Together these used 41 vCPU-minutes."]}}